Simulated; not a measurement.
{"formula": "In3CrF6", "space_group": "Fm-3m", "property": "electric field gradients and quadrupole couplings", "method": {"name": "r²SCAN+U (U = 1 eV on Cr)", "program": "dft", "known_error": "In our tests on 74 crystals, none a known magnet or with a U, 83 quadrupole couplings lay typically 10% from the measured ones, but small ones can be far off, and in four salts with nearly degenerate d orbitals Fe's Mössbauer splittings were mostly 1.6 to 3 times too large."}, "notes": ["The gradients are for atoms at rest. Vzz is the tensor's principal value of largest size. A coupling is the size of eQVzz/h, for the isotope's tabulated quadrupole moment Q (Stone, IAEA, INDC(NDS)-0833, 2021). A site's number counts its element's sites in the structure's order.", "Spin–orbit coupling is left out, which can move the gradients at and beside In. In our tests it moved some heavy elements' by next to nothing, and Bi's in Bi₂Se₃ by over half.", "The gradients are those of the magnetic state, whose order, uneven filling of the orbitals or slight distortion can give a site a gradient or an asymmetry that the structure's symmetry forbids. Where it makes a site's atoms differ, the largest is given. An NQR line leaves out the hyperfine field of that order, which would split it.", "The remaining notes are on the crystal's structure and ground state.", "In our tests on five chlorides and bromides, the gap in r²SCAN with a U was up to 1.5 eV too narrow. We have tested no fluoride, whose gap may be several eV too narrow.", "r²SCAN+U can choose the wrong magnetic order, or give one to a crystal that really has none."], "caution": "The crystal's structure or ground state is in some doubt; see the notes after the results.", "structure": {"cell": {"a": 8.894}, "sites": [["In", "4a", 0, 0, 0], ["In", "8c", 0.25, 0.25, 0.25], ["Cr", "4b", 0.5, 0.5, 0.5], ["F", "24e", 0.2846, 0, 0]], "relaxed_in": "r²SCAN+U (U = 1 eV on Cr)", "starting_structure": "a calculated one from the Alexandria database"}, "values": {"sites": {"In1": {"Vzz_1e21_V_per_m2": -0.013, "asymmetry": 0.0, "isotope": "115In", "quadrupole_coupling_size_MHz": 0.241, "highest_NQR_line_MHz": 0.04}, "In2": {"Vzz_1e21_V_per_m2": 0.0}, "Cr": {"Vzz_1e21_V_per_m2": 0.0}, "F": {"Vzz_1e21_V_per_m2": 7.22, "asymmetry": 0.0, "Vzz_axis": "along ⟨100⟩ (towards a neighbouring Cr)"}}}, "ground_state": {"method": "r²SCAN+U", "program": "dft", "energy_above_hull_meV_per_atom": 94, "magnetic_order": "antiferromagnetic"}, "notes_on_the_results": {"notes": ["Among the atoms of F, Vzz lies along 3 different directions.", "By Löwdin's projections, F's p orbital along the axis of Vzz holds 1.80 electrons, and the two across it 1.91 each on average. These counts move charge from anions to cations, so they compare only between sites with like neighbours, and to about 0.03 electron. In our tests an imbalance of under 0.2 electron followed the gradient poorly.", "The remaining notes are on the crystal's structure and ground state.", "Another structure of this formula, one from Alexandria in space group R-3, lies 73 meV per atom below the crystal."]}, "run_times": {"this_property": ["r²SCAN+U single point with electric field gradients (20 atoms, 108 k-points, spin-polarised): 12 s on 16 vCPUs (AMD EPYC).", "r²SCAN+U single point (20 atoms, 108 k-points, spin-polarised): 11 s on 16 vCPUs (AMD EPYC).", "Together these used 6.1 vCPU-minutes."]}}